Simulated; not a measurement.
{"formula": "SrHfO3", "space_group": "Pnma", "property": "point defect", "of": {"defect": "interstitial O"}, "method": {"name": "r²SCAN supercell at one k-point, searched from several starting structures in PBEsol, relaxed in VASP, given its energies by single points in our DFT code, corrected for its size, and set against HSE06's band edges, with VASP's changes of energy in a larger supercell of 200 atoms", "program": "VASP 6.6.1 for the supercells' structures, with our DFT code for their energies, our DFT code for the band edges and the permittivity, and pydefect 0.10.1 for the correction", "known_error": "This sort of defect wasn't checked systematically, but donors' levels deeper than 0.1 eV were 0.4 eV from measured ones on average, and anion vacancies' 0.6 eV; formation energies were 0.5 eV off for Schottky and Frenkel pairs, nearly all in halides, and a like calculation of neutral oxygen vacancies was 0.8 eV off; those tests had no larger supercell. All those tests but the oxygen vacancies' had VASP's energies for the supercells, and not our DFT code's. The cells weren't relaxed again in our DFT code, which would usually change the energies only slightly."}, "notes": ["Charges from +2 to −2 were calculated, in a supercell of 80 atoms whose images lie 11.5 Å apart. There, at one mean-value k-point, away from Γ, VASP relaxed 33 defect structures with PBEsol, and then, with r²SCAN, the best at each charge that the defect held. A relaxation stops, often at its first step in the second functional, once it is predicted to gain under 4 meV more in the first or 8 meV in the second, and that gain is counted. One that runs out of steps may have up to 50 meV left. The size correction (after Kumagai and Oba) uses a static permittivity of 27 to 31 by axis.", "The remaining notes are on the crystal's structure and ground state.", "The gap in r²SCAN is typically 20 to 30% too narrow, by our tests.", "With spin–orbit coupling a gap in r²SCAN is usually too narrow, so it needn't be nearer the real one than the gap without."], "caution": "Some of these results are doubtful; see the notes after them.", "values": {"host_band_gap_eV": 5.86, "stable_charges": [2, 1, 0, -2], "further_charges_may_be_stable": true, "transition_levels": [{"charges": "+2/+1", "above_valence_band_eV": 0.22, "below_conduction_band_eV": 5.64}, {"charges": "+1/0", "above_valence_band_eV": 0.81, "below_conduction_band_eV": 5.05}, {"charges": "0/-2", "above_valence_band_eV": 2.7, "below_conduction_band_eV": 3.16}], "formation_energy_with_fermi_level_at_valence_band_top_eV": {"+2": 1.1, "+1": 1.32, "0": 2.12, "-1": 4.9, "-2": 7.52}, "formation_energy_with_fermi_level_in_mid_gap_eV": 1.66, "growth_for_these_energies": {"favours_the_defect": "most", "chemical_potentials_from_elements_at_0_K_eV": {"O": -1.1}, "in_equilibrium_with": ["O₂ gas at 1000 K and 1 bar"]}, "opposite_growth": {"chemical_potentials_from_elements_at_0_K_eV": {"O": -6.09}, "in_equilibrium_with": ["elemental Hf", "elemental Sr"], "adds_to_formation_energy_eV": 4.99}, "unpaired_electrons": {"+2": 0, "+1": 1, "0": 0, "-2": 0}}, "structure": {"cell": {"a": 5.798, "b": 8.164, "c": 5.768}, "sites": [["Sr", "4c", 0.0264, 0.25, 0.4943], ["Hf", "4a", 0, 0, 0], ["O", "4c", 0.4849, 0.25, 0.5694], ["O", "8d", 0.2176, 0.5365, 0.7175]], "relaxed_in": "r²SCAN", "starting_structure": "a calculated one from the Materials Project"}, "ground_state": {"method": "r²SCAN", "program": "our DFT code", "energy_above_hull_meV_per_atom": 0, "magnetic_order": "none"}, "notes_on_the_results": {"notes": ["Aligned by the mean electrostatic potential, HSE06's valence-band top lies 0.72 eV below r²SCAN's, and its conduction-band bottom 0.36 eV above r²SCAN's, whose gap is 4.77 eV with the supercell's settings. These values leave out spin–orbit coupling, which narrows the ground state's gap by 0.11 eV. Unless it is said below, a deep level stays put while those edges move, so its depth changes by that edge's shift.", "The formation energies and levels are from single points in our DFT code with r²SCAN, at the same k-point, on the structures that VASP relaxed: the perfect cell's and the defect's at charges of +2, +1, 0, −1 and −2. The elements' energies are our DFT code's too, as the chemical potentials are. The structures, the spins, the orbitals that decide which states count, the changes in the larger supercell and the relaxation that follows a capture are VASP's. So are r²SCAN's own gap and band edges above, and the energy by which the perfect crystal traps a carrier, which therefore compares only roughly with the energies here.", "With r²SCAN, VASP also relaxed the states that are stable or nearly so in a larger supercell, of 200 atoms whose images lie 15.3 Å apart, and corrected them likewise. That changed their energies by −0.01 eV at +2, +0.03 eV at +1, −0.05 eV at 0, −0.04 eV at −1 and −0.02 eV at −2. The results include those changes, while the structures, the relaxation that follows a capture and any other state's energy are the first cell's. Counting from the valence-band top, the first cell alone gave (+2/+1) at 0.18 eV; (+1/0) at 0.90 eV; (0/−2) at 2.68 eV.", "The level (0/−2) takes more than one electron at once, but there the charge −1 lies 0.08 eV higher, so near that a negative U isn't shown.", "At a charge of −2, it has 2 Hf at 2.09 Å, 3 O at 2.33 to 2.48 Å and 2 Sr at 2.36 to 2.41 Å, and one O atom has moved 0.9 Å away from it. At a charge of 0, it has 1 O at 1.47 Å. At a charge of +1, with one unpaired electron and 70% of the atoms' spin on six O, it has 1 O at 1.46 Å. At a charge of +2, it has 2 O at 1.49 to 1.53 Å.", "From its element at 0 K, whatever else that would form, it costs 1.10 eV less.", "At a charge of 0 the defect can capture an electron from the conduction-band bottom, which frees 3.08 eV. Its luminescence isn't settled, since the run at a charge of −1 with the atoms held didn't finish. This capture is at the level (0/−1), 2.77 eV above the valence-band top and 3.08 eV below the conduction-band bottom. That isn't among the levels above, since the state at a charge of −1 misses being stable by 0.08 eV where it comes nearest. In that state, with one unpaired electron and 91% of the atoms' spin on two O, it has 1 O at 1.99 Å and 2 Hf at 2.14 Å, and one O atom has moved 0.8 Å away from it.", "That near the valence-band top, and at so high a charge, (+2/+1) may not lie in the gap at all, given the error of the correction for the cell's size.", "O₂ is taken as no richer than at 1000 K and 1 bar, and all else is at 0 K. With the Fermi level less than 2.10 eV below the conduction-band bottom its energy is below zero, so it would form until it had pushed the Fermi level back.", "The level (+2/+1) lies inside r²SCAN's own valence band, and would leave the gap if it moved with that edge to HSE06's. By this method, the last hole at a charge of +2 is bound hardly more deeply, if at all, than one that traps itself in the perfect crystal, which gains 0.55 eV with its self-interaction avoided. So it may belong or pass to the host, and that charge may not be stable. Each charge's spin was chosen at a k-point that splits degenerate levels, and in PBEsol unless another came close there, so a higher one may be the true one. Only its likeliest places were calculated, so a lower one may have been missed. Only the nearest neighbours are listed, so longer bonds may be left out. HSE06 often makes so wide a gap too narrow, by a few tenths of an eV or, in the widest, by over 2 eV, so levels may lie further from one edge or both than is given, and one just inside the true gap may be missed. The edges' error also passes into the formation energies of charged states, and of those with a shallow or localised carrier."]}, "run_times": {"this_property": ["Our DFT code, r²SCAN single point, 7 runs: from 7 s (20 atoms, 36 k-points) to 2.4 min (81 atoms, 1 k-point, spin-polarised, charged cell) on 4 vCPUs, summing to 9.3 min.", "Our DFT code, HSE06 single point with band energies (20 atoms, 24 k-points, bands at 5 k-points): 2.0 min on 16 vCPUs (AMD EPYC).", "Our DFT code, r²SCAN single point with band energies (20 atoms, 64 k-points, bands at 4 k-points): 17 s on 4 vCPUs (AMD EPYC).", "Our DFT code, r²SCAN DFPT Γ-point phonons, permittivity and Born charges with their ground state (20 atoms, 36 k-points, further k-points of its own for the field's response): 66 s on 16 vCPUs (AMD EPYC).", "pydefect, finite-size charge corrections, 31 runs: 2 to 3 s each on 4 vCPUs, summing to 68 s.", "Its runs, timed or not, include those on the perfect crystal, and any on an element, but not those behind its hull of competing phases."]}}